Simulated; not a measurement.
{"material": "amorphous Sc₀.₇Ca₀.₃O₁.₃₅ on Si", "family": "amorphous insulators on silicon, germanium and other cubic channels", "design": {"channel": "Si", "host": "Sc", "guest": "Ca", "share": 0.3, "nitrogen": 0}, "what": "one cell of amorphous Sc₀.₇Ca₀.₃O₁.₃₅", "formula": "Ca14Sc32O62", "method": "Quenched from the melt with the learned potential PET-MAD, which also gave the vibrations, and relaxed with its cell in r²SCAN (our DFT code). The gap with vibrations is from one snapshot, so its difference from the gap at rest is noisy. A gap is at Γ. It passes over one filled level for every 20 anions, and up to as many empty ones that are spread over fewer than ten atoms. Our DFT code is version 0.2.0, and VASP is version 6.6.1, in our patched build r10. PET-MAD gives forces in two ways, as the gradient of its energy and by a quicker direct prediction, which needn't agree with it. This cell was quenched with the gradient, and the glasses in the method's own check against measurements with the direct forces. The optical permittivity is from r²SCAN in VASP.", "check_against_measurements": {"summary": "This method failed its check, against internal photoemission from one group on 12 channels and photoemission from seven groups on silicon. Between channels, a change in the insulator's conduction edge over the channel's valence edge was 0.68 eV off (root mean square), where 0.5 was allowed and predicting no change gives 0.70. A change of insulator was 0.69 eV off for electrons, against 0.64, and 0.87 for holes, against 0.92. Without silica, both were about twice as far off as predicting no change. Against internal photoemission, the conduction edges of insulators other than silica lay 0.5 eV too low on silicon, on average, and 0.5 eV too high on germanium. Barriers for holes were 0.7 eV too high on average, and Al₂O₃'s and HfO₂'s on silicon 0.9 to 2.3 eV too high. Nine of the alloy channels weren't compared, SiGe among them. The channel's gap, which the barrier for electrons subtracts, is unchecked, as are the density, the permittivity and the bonds.", "properties": {}}, "caveats": ["By our own rule, a cell is partly crystallised if its cations' strongest Bragg peak is over half a perfect crystal's. Glassy ones have 0.15 to 0.4 of it, and some lie between.", "The hybrid's gaps of these glasses can miss those of real films by about 2 eV either way. Silica's is 9.9 eV against a measured 8.9 (Afanas'ev and Stesmans, 2000)."], "quench_ps": 13.8, "partly_crystallised": false, "density_g_cm3": 3.386, "optical_permittivity_zz": 3.717, "gap_ev": {"r2scan": 4.309, "hse06": 5.379, "dielectric_dependent_pbe0": 6.3, "dielectric_dependent_pbe0_with_vibrations": 6.08}, "cations": {"Ca": {"anions_around": 6.0, "median_bond_angstrom": 2.379}, "Sc": {"anions_around": 5.469, "median_bond_angstrom": 2.083}}, "largest_force_left_ev_angstrom": 0.05, "structure_from_learned_potential": {"lattice_angstrom": [[11.357, 0.0, 0.0], [0.0, 11.357, 0.0], [0.0, 0.0, 11.357]], "sites_fractional": [["Sc", 0.535, 0.6211, 0.2361], ["Ca", 0.7722, 0.1684, 0.6455], ["Sc", 0.1775, 0.1413, 0.5334], ["O", 0.275, 0.2049, 0.8463], ["Ca", 0.2601, 0.0352, 0.2642], ["O", 0.6704, 0.9957, 0.2871], ["Ca", 0.0746, 0.2106, 0.8023], ["Sc", 0.3123, 0.0484, 0.7598], ["O", 0.5161, 0.6804, 0.6785], ["O", 0.0029, 0.5577, 0.6284], ["O", 0.2243, 0.6852, 0.0451], ["Sc", 0.37, 0.9557, 0.5077], ["O", 0.7052, 0.7835, 0.4957], ["O", 0.7758, 0.4905, 0.0822], ["O", 0.7394, 0.763, 0.015], ["O", 0.0778, 0.2816, 0.5967], ["Sc", 0.6792, 0.4106, 0.4449], ["Sc", 0.7549, 0.8854, 0.1637], ["Ca", 0.5622, 0.1698, 0.3182], ["Sc", 0.1287, 0.2508, 0.2456], ["Ca", 0.3625, 0.3847, 0.3942], ["Ca", 0.2026, 0.4627, 0.612], ["O", 0.228, 0.2242, 0.3859], ["O", 0.1389, 0.7026, 0.32], ["Sc", 0.7875, 0.4219, 0.892], ["O", 0.63, 0.7719, 0.2365], ["O", 0.6479, 0.526, 0.5756], ["Ca", 0.5815, 0.9478, 0.7385], ["Sc", 0.3528, 0.3445, 0.1182], ["O", 0.8185, 0.3251, 0.5174], ["O", 0.8881, 0.8141, 0.2509], ["O", 0.4677, 0.3202, 0.2428], ["O", 0.3841, 0.3801, 0.6465], ["O", 0.9774, 0.7836, 0.0043], ["O", 0.3878, 0.9017, 0.6802], ["Sc", 0.6173, 0.7071, 0.8931], ["O", 0.7038, 0.5581, 0.327], ["Sc", 0.8521, 0.8777, 0.9001], ["O", 0.4426, 0.8035, 0.4462], ["Sc", 0.8437, 0.4597, 0.2438], ["Sc", 0.9415, 0.3877, 0.6261], ["O", 0.8745, 0.3095, 0.7706], ["O", 0.277, 0.4381, 0.9892], ["O", 0.4337, 0.023, 0.3571], ["O", 0.9584, 0.8033, 0.769], ["Sc", 0.5358, 0.4966, 0.715], ["Sc", 0.3593, 0.1098, 0.9977], ["O", 0.9378, 0.5663, 0.3774], ["O", 0.5924, 0.3017, 0.7389], ["O", 0.9969, 0.2331, 0.9968], ["O", 0.7131, 0.8119, 0.7919], ["Sc", 0.0664, 0.6582, 0.4925], ["Sc", 0.3645, 0.5947, 0.9869], ["O", 0.9889, 0.3571, 0.2728], ["O", 0.1706, 0.8997, 0.1454], ["O", 0.3935, 0.7361, 0.2286], ["O", 0.6079, 0.062, 0.5709], ["O", 0.4706, 0.0685, 0.8493], ["O", 0.655, 0.5361, 0.8469], ["O", 0.0369, 0.0985, 0.2662], ["Sc", 0.0953, 0.5128, 0.2878], ["Sc", 0.0946, 0.9115, 0.8011], ["O", 0.2397, 0.6864, 0.5723], ["O", 0.3801, 0.5496, 0.8096], ["Ca", 0.0508, 0.0382, 0.0672], ["Sc", 0.3113, 0.6807, 0.3896], ["Sc", 0.4854, 0.2339, 0.6132], ["O", 0.4106, 0.9717, 0.1127], ["O", 0.8265, 0.003, 0.0508], ["O", 0.2512, 0.1852, 0.1213], ["O", 0.2391, 0.9838, 0.9227], ["O", 0.7334, 0.3206, 0.2832], ["O", 0.2037, 0.5148, 0.4269], ["Ca", 0.075, 0.4198, 0.0063], ["Sc", 0.3048, 0.3774, 0.8291], ["Sc", 0.8209, 0.7031, 0.3707], ["Sc", 0.4905, 0.8835, 0.2603], ["O", 0.2142, 0.4086, 0.2109], ["O", 0.2011, 0.9775, 0.4522], ["O", 0.3458, 0.1241, 0.595], ["Sc", 0.5911, 0.1971, 0.8795], ["O", 0.484, 0.5233, 0.0985], ["O", 0.4584, 0.5712, 0.3944], ["O", 0.4508, 0.7533, 0.9386], ["O", 0.7235, 0.2748, 0.9743], ["O", 0.1433, 0.0427, 0.6927], ["Sc", 0.7044, 0.9632, 0.4587], ["Ca", 0.8281, 0.7178, 0.6534], ["Ca", 0.6172, 0.3682, 0.1158], ["Sc", 0.8475, 0.146, 0.9442], ["O", 0.971, 0.0227, 0.8726], ["O", 0.0013, 0.5725, 0.1418], ["O", 0.2072, 0.7732, 0.8144], ["O", 0.9218, 0.536, 0.902], ["O", 0.4714, 0.2543, 0.0051], ["O", 0.9409, 0.7743, 0.4923], ["Ca", 0.0687, 0.6339, 0.8129], ["Ca", 0.879, 0.2017, 0.3542], ["O", 0.8518, 0.0466, 0.4809], ["O", 0.7222, 0.083, 0.8234], ["Ca", 0.0082, 0.9313, 0.3858], ["Sc", 0.5628, 0.6762, 0.5112], ["Sc", 0.8728, 0.6375, 0.0357], ["Sc", 0.3428, 0.7301, 0.7152], ["Sc", 0.0912, 0.7456, 0.1441], ["Sc", 0.3061, 0.8484, 0.0246], ["O", 0.5447, 0.2998, 0.469], ["O", 0.1396, 0.4198, 0.8002]]}, "structure_after_r2scan": {"lattice_angstrom": [[11.095, -0.08, 0.289], [-0.08, 11.162, -0.205], [0.289, -0.205, 11.861]], "sites_fractional": [["Sc", 0.58, 0.6118, 0.2303], ["Ca", 0.7803, 0.1637, 0.6375], ["Sc", 0.1801, 0.1411, 0.5249], ["O", 0.2756, 0.2173, 0.8359], ["Ca", 0.2667, 0.0292, 0.247], ["O", 0.7232, 0.0384, 0.2929], ["Ca", 0.0785, 0.239, 0.7909], ["Sc", 0.3056, 0.0613, 0.744], ["O", 0.4827, 0.6605, 0.6779], ["O", 0.9688, 0.5504, 0.6456], ["O", 0.2065, 0.6806, 0.0288], ["Sc", 0.38, 0.9509, 0.4854], ["O", 0.6834, 0.7896, 0.5118], ["O", 0.7376, 0.5316, 0.1318], ["O", 0.7341, 0.7481, 0.9866], ["O", 0.0945, 0.2936, 0.5865], ["Sc", 0.6759, 0.4088, 0.4425], ["Sc", 0.7842, 0.8981, 0.1787], ["Ca", 0.5577, 0.1485, 0.327], ["Sc", 0.1319, 0.248, 0.2519], ["Ca", 0.3672, 0.3795, 0.3716], ["Ca", 0.2256, 0.4519, 0.6197], ["O", 0.2354, 0.2147, 0.378], ["O", 0.1407, 0.7046, 0.3153], ["Sc", 0.811, 0.4228, 0.8538], ["O", 0.6366, 0.7882, 0.2039], ["O", 0.6518, 0.5304, 0.5724], ["Ca", 0.582, 0.9501, 0.7107], ["Sc", 0.3597, 0.3419, 0.1184], ["O", 0.8076, 0.3119, 0.5032], ["O", 0.8502, 0.8443, 0.3293], ["O", 0.467, 0.2745, 0.2272], ["O", 0.404, 0.388, 0.6756], ["O", 0.931, 0.8011, 0.1014], ["O", 0.3884, 0.919, 0.659], ["Sc", 0.6002, 0.6936, 0.8898], ["O", 0.7116, 0.5741, 0.3507], ["Sc", 0.8125, 0.8876, 0.8963], ["O", 0.3858, 0.7665, 0.4894], ["Sc", 0.8453, 0.4733, 0.2557], ["Sc", 0.9408, 0.3844, 0.5903], ["O", 0.8891, 0.3111, 0.7375], ["O", 0.2783, 0.4426, 0.0065], ["O", 0.4444, 0.9677, 0.3199], ["O", 0.9457, 0.7923, 0.8043], ["Sc", 0.5528, 0.4922, 0.7197], ["Sc", 0.3494, 0.1174, 0.9763], ["O", 0.9429, 0.5529, 0.4054], ["O", 0.6148, 0.2946, 0.7225], ["O", 0.9902, 0.2454, 0.9788], ["O", 0.6839, 0.8148, 0.7912], ["Sc", 0.0619, 0.6411, 0.5218], ["Sc", 0.3747, 0.5968, 0.0334], ["O", 0.9893, 0.3553, 0.2738], ["O", 0.1721, 0.8994, 0.1237], ["O", 0.3993, 0.7084, 0.2122], ["O", 0.6045, 0.0671, 0.5463], ["O", 0.4677, 0.0759, 0.8252], ["O", 0.7035, 0.5526, 0.8066], ["O", 0.0393, 0.0915, 0.2609], ["Sc", 0.0955, 0.5146, 0.2999], ["Sc", 0.0809, 0.9205, 0.7972], ["O", 0.1896, 0.6537, 0.6343], ["O", 0.4633, 0.5359, 0.8761], ["Ca", 0.0627, 0.053, 0.0579], ["Sc", 0.318, 0.6678, 0.3636], ["Sc", 0.4947, 0.2349, 0.6064], ["O", 0.3969, 0.9815, 0.0739], ["O", 0.7921, 0.0123, 0.0463], ["O", 0.2368, 0.1876, 0.1101], ["O", 0.2177, 0.0024, 0.9076], ["O", 0.73, 0.3322, 0.2824], ["O", 0.2076, 0.5262, 0.4364], ["Ca", 0.0766, 0.4293, 0.017], ["Sc", 0.3299, 0.3889, 0.8501], ["Sc", 0.8242, 0.7033, 0.4181], ["Sc", 0.4801, 0.86, 0.168], ["O", 0.2289, 0.4116, 0.2299], ["O", 0.2114, 0.9755, 0.4437], ["O", 0.346, 0.1329, 0.5818], ["Sc", 0.5948, 0.2017, 0.8626], ["O", 0.4841, 0.4978, 0.1283], ["O", 0.473, 0.5667, 0.3801], ["O", 0.4542, 0.7607, 0.9886], ["O", 0.7282, 0.2946, 0.9503], ["O", 0.1327, 0.0491, 0.6854], ["Sc", 0.7286, 0.9601, 0.4419], ["Ca", 0.8144, 0.6931, 0.6848], ["Ca", 0.6268, 0.3508, 0.1152], ["Sc", 0.843, 0.1473, 0.9449], ["O", 0.9618, 0.0177, 0.8845], ["O", 0.9902, 0.5683, 0.162], ["O", 0.2205, 0.7933, 0.819], ["O", 0.9305, 0.5309, 0.9273], ["O", 0.4666, 0.264, 0.9827], ["O", 0.9455, 0.7708, 0.5282], ["Ca", 0.0815, 0.6278, 0.8095], ["Ca", 0.8656, 0.1885, 0.3383], ["O", 0.8702, 0.0488, 0.4913], ["O", 0.7286, 0.0772, 0.8167], ["Ca", 0.0158, 0.926, 0.4069], ["Sc", 0.5498, 0.6639, 0.5142], ["Sc", 0.8557, 0.6404, 0.0495], ["Sc", 0.3289, 0.7511, 0.6781], ["Sc", 0.0921, 0.7432, 0.1534], ["Sc", 0.2816, 0.8471, 0.9824], ["O", 0.5295, 0.3045, 0.4614], ["O", 0.1672, 0.4383, 0.8055]]}, "run_times": ["r²SCAN and HSE06 on the channel's crystal in our DFT code (8 atoms): 26 s on 16 vCPUs (Intel Xeon).", "melt and quench of the insulator on the channel with PET-MAD, 10 runs (224 atoms): 465 to 1,278 s each on 16 vCPUs (AMD EPYC, Intel Xeon).", "r²SCAN relaxation of the stack in our DFT code, 10 runs (224 atoms): 118 to 238 s each on 16 vCPUs (AMD EPYC, Intel Xeon).", "melt, quench and vibrations of the glass with PET-MAD, on its energy's gradient, 6 runs (108 atoms): 5,181 to 5,277 s each on 4 vCPUs (AMD EPYC).", "r²SCAN relaxation of the glass in our DFT code, 6 runs (108 atoms): 144 to 1,000 s each on 16 vCPUs (AMD EPYC, Intel Xeon).", "levels of the glass in our DFT code, once with HSE06 and twice with dielectric-dependent PBE0, 6 runs (108 atoms): 288 to 733 s each on 16 vCPUs (AMD EPYC, Intel Xeon)."]}